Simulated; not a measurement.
{"formula": "Sr2MgAs2", "space_group": "Cmc2_1", "property": "shifts of the vibrations at Γ with pressure", "method": {"name": "harmonic modes at Γ, from force constants by displacements in r²SCAN+rVV10, in cells with 2% less and more volume, with the shape and atoms relaxed", "program": "The DFT code, with our own scripts for the modes and their slopes", "known_error": "In our tests on 14 insulators without moments, half of 62 measured slopes, all under 10 cm⁻¹ per GPa, were met within 0.4, and nine in ten within 1.1."}, "notes": ["A Grüneisen parameter is −d ln ν/d ln V, and a slope is that times the frequency over the bulk modulus, both at zero pressure and 0 K.", "In our tests, two codes' Grüneisen parameters differed by up to 0.15 for lines above 170 cm⁻¹, and mostly by up to 0.4 for those from 90 to 150, and none under 90 was compared. For a line near 90 cm⁻¹ that pressure softens fast, they were −5.9 and −4.4.", "Polar modes are taken at their transverse frequencies.", "The remaining notes are on the crystal's structure and ground state.", "The gap in r²SCAN+rVV10 is typically 20 to 30% too narrow, by our tests."], "values": {"highest_mode_slope_cm-1_per_GPa": 7.6, "highest_mode_gruneisen_parameter": 1.15, "least_gruneisen_parameter_of_modes_from_50_cm-1": 0.4, "modes": [{"frequency_cm-1": 79, "symmetry": "A1", "allowed_in": "Raman and infrared", "gruneisen_parameter": 0.4, "slope_cm-1_per_GPa": 0.8, "kinetic_energy_and_motion": "As 52%, Sr 47%"}, {"frequency_cm-1": 81, "symmetry": "A2", "allowed_in": "Raman", "gruneisen_parameter": 1.4, "slope_cm-1_per_GPa": 2.6, "kinetic_energy_and_motion": "Sr 81%, As 18%"}, {"frequency_cm-1": 85, "symmetry": "B1", "allowed_in": "Raman and infrared", "gruneisen_parameter": 1.9, "slope_cm-1_per_GPa": 3.7, "kinetic_energy_and_motion": "Sr 86%"}, {"frequency_cm-1": 87, "symmetry": "B2", "allowed_in": "Raman and infrared", "gruneisen_parameter": 0.6, "slope_cm-1_per_GPa": 1.1, "kinetic_energy_and_motion": "Sr 63%, As 30%"}, {"frequency_cm-1": 92, "symmetry": "A1", "allowed_in": "Raman and infrared", "gruneisen_parameter": 1.0, "slope_cm-1_per_GPa": 2.2, "kinetic_energy_and_motion": "Sr 87%"}, {"frequency_cm-1": 100, "symmetry": "A1", "allowed_in": "Raman and infrared", "gruneisen_parameter": 0.6, "slope_cm-1_per_GPa": 1.4, "kinetic_energy_and_motion": "Sr 65%, As 34%"}, {"frequency_cm-1": 109, "symmetry": "A2", "allowed_in": "Raman", "gruneisen_parameter": 1.7, "slope_cm-1_per_GPa": 4.3, "kinetic_energy_and_motion": "Sr 85%"}, {"frequency_cm-1": 115, "symmetry": "B2", "allowed_in": "Raman and infrared", "gruneisen_parameter": 1.1, "slope_cm-1_per_GPa": 3.0, "kinetic_energy_and_motion": "As 55%, Sr 41%"}, {"frequency_cm-1": 124, "symmetry": "A2", "allowed_in": "Raman", "gruneisen_parameter": 1.6, "slope_cm-1_per_GPa": 4.5, "kinetic_energy_and_motion": "As 64%, Sr 26%"}, {"frequency_cm-1": 128, "symmetry": "B2", "allowed_in": "Raman and infrared", "gruneisen_parameter": 1.9, "slope_cm-1_per_GPa": 5.5, "kinetic_energy_and_motion": "Sr 61%, As 36%"}, {"frequency_cm-1": 131, "symmetry": "A2", "allowed_in": "Raman", "gruneisen_parameter": 1.8, "slope_cm-1_per_GPa": 5.3, "kinetic_energy_and_motion": "As 92%"}, {"frequency_cm-1": 133, "symmetry": "B1", "allowed_in": "Raman and infrared", "gruneisen_parameter": 1.4, "slope_cm-1_per_GPa": 4.2, "kinetic_energy_and_motion": "As 74%, Sr 18%"}, {"frequency_cm-1": 140, "symmetry": "B2", "allowed_in": "Raman and infrared", "gruneisen_parameter": 1.1, "slope_cm-1_per_GPa": 3.7, "kinetic_energy_and_motion": "Sr 72%, As 15%"}, {"frequency_cm-1": 140, "symmetry": "A1", "allowed_in": "Raman and infrared", "gruneisen_parameter": 2.0, "slope_cm-1_per_GPa": 6.4, "kinetic_energy_and_motion": "Sr 58%, As 40%"}, {"frequency_cm-1": 142, "symmetry": "A1", "allowed_in": "Raman and infrared", "gruneisen_parameter": 1.3, "slope_cm-1_per_GPa": 4.2, "kinetic_energy_and_motion": "As 71%, Sr 28%"}, {"frequency_cm-1": 146, "symmetry": "A1", "allowed_in": "Raman and infrared", "gruneisen_parameter": 1.5, "slope_cm-1_per_GPa": 4.9, "kinetic_energy_and_motion": "As 53%, Sr 36%"}, {"frequency_cm-1": 151, "symmetry": "B1", "allowed_in": "Raman and infrared", "gruneisen_parameter": 1.9, "slope_cm-1_per_GPa": 6.5, "kinetic_energy_and_motion": "As 55%, Sr 45%"}, {"frequency_cm-1": 154, "symmetry": "B2", "allowed_in": "Raman and infrared", "gruneisen_parameter": 1.0, "slope_cm-1_per_GPa": 3.7, "kinetic_energy_and_motion": "As 64%, Sr 34%"}, {"frequency_cm-1": 161, "symmetry": "A1", "allowed_in": "Raman and infrared", "gruneisen_parameter": 1.2, "slope_cm-1_per_GPa": 4.4, "kinetic_energy_and_motion": "As 74%, Sr 21%"}, {"frequency_cm-1": 165, "symmetry": "B2", "allowed_in": "Raman and infrared", "gruneisen_parameter": 1.2, "slope_cm-1_per_GPa": 4.6, "kinetic_energy_and_motion": "As 57%, Sr 43%"}, {"frequency_cm-1": 168, "symmetry": "B2", "allowed_in": "Raman and infrared", "gruneisen_parameter": 1.5, "slope_cm-1_per_GPa": 5.7, "kinetic_energy_and_motion": "As 88%"}, {"frequency_cm-1": 190, "symmetry": "A1", "allowed_in": "Raman and infrared", "gruneisen_parameter": 1.77, "slope_cm-1_per_GPa": 7.8, "kinetic_energy_and_motion": "Mg 80%, As 18%; stretches Mg–As"}, {"frequency_cm-1": 227, "symmetry": "B2", "allowed_in": "Raman and infrared", "gruneisen_parameter": 1.0, "slope_cm-1_per_GPa": 5.2, "kinetic_energy_and_motion": "Mg 72%, Sr 22%; stretches Mg–As"}, {"frequency_cm-1": 266, "symmetry": "B2", "allowed_in": "Raman and infrared", "gruneisen_parameter": 1.08, "slope_cm-1_per_GPa": 6.6, "kinetic_energy_and_motion": "Mg 91%; stretches Mg–As"}, {"frequency_cm-1": 277, "symmetry": "A1", "allowed_in": "Raman and infrared", "gruneisen_parameter": 0.98, "slope_cm-1_per_GPa": 6.3, "kinetic_energy_and_motion": "Mg 85%; stretches Mg–As"}, {"frequency_cm-1": 285, "symmetry": "B1", "allowed_in": "Raman and infrared", "gruneisen_parameter": 1.17, "slope_cm-1_per_GPa": 7.7, "kinetic_energy_and_motion": "Mg 84%; stretches Mg–As"}, {"frequency_cm-1": 286, "symmetry": "A2", "allowed_in": "Raman", "gruneisen_parameter": 1.15, "slope_cm-1_per_GPa": 7.6, "kinetic_energy_and_motion": "Mg 85%; stretches Mg–As"}], "bulk_modulus_GPa": 43, "percent_change_of_axes_for_1_percent_of_volume": {"a": 0.23, "b": 0.31, "c": 0.45}}, "structure": {"cell": {"a": 4.438, "b": 16.758, "c": 7.66}, "sites": [["Sr", "4a", 0, 0.0366, 0], ["Sr", "4a", 0, 0.2037, 0.3339], ["Mg", "4a", 0, 0.405, 0.1493], ["As", "4a", 0, 0.1713, 0.7329], ["As", "4a", 0, 0.44, 0.7966]], "relaxed_in": "r²SCAN+rVV10", "starting_structure": "a calculated one, made by putting other elements into a structure from the Materials Project or the Crystallography Open Database and relaxing it with the learned potential PET-OMat"}, "ground_state": {"method": "r²SCAN+rVV10", "program": "dft", "energy_above_hull_meV_per_atom": 0, "magnetic_order": "none"}, "notes_on_the_results": {"notes": ["A separate calculation of its harmonic spectrum, by frozen waves, found no imaginary mode at its own wavevectors."]}, "run_times": {"this_property": ["r²SCAN+rVV10 relaxation in a fixed cell, 6 runs (10 atoms, 160 k-points): from 11 s (1 step) to 32 s (4 steps) on 16 vCPUs (AMD EPYC), summing to 2.1 min.", "r²SCAN+rVV10 finite-difference Γ-point phonons with their ground state, 3 runs (10 atoms, 48 k-points): 37 to 86 s each on 16 vCPUs, summing to 3.4 min.", "Together these used 89 vCPU-minutes."]}}